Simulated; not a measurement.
{"formula": "CeHg3Se2F6", "space_group": "C2/m", "property": "electric field gradients and quadrupole couplings", "method": {"name": "r²SCAN+rVV10", "program": "dft", "known_error": "These runs use's own PAW data, which differ from the ground state's."}, "notes": ["The gradients are for atoms at rest. Vzz is the tensor's principal value of largest size. A coupling is the size of eQVzz/h, for the isotope's tabulated quadrupole moment Q (Stone, IAEA, INDC(NDS)-0833, 2021). A site's number counts its element's sites in the structure's order.", "Spin–orbit coupling is left out, which can move the gradients at and beside Ce and Hg. In our tests it moved some heavy elements' by next to nothing, and Bi's in Bi₂Se₃ by over half.", "The remaining notes are on the crystal's structure and ground state.", "The gap of a halide in r²SCAN+rVV10 is typically 25 to 35% too narrow, by our tests."], "caution": "Some of these results are doubtful; see the notes after them.", "structure": {"cell": {"a": 13.074, "b": 8.156, "c": 4.071, "beta": 92.66}, "sites": [["Ce", "2a", 0, 0, 0], ["Hg", "2d", 0, 0.5, 0.5], ["Hg", "4f", 0.25, 0.25, 0.5], ["Se", "4i", 0.3241, 0, 0.241], ["F", "4i", 0.0949, 0, 0.538], ["F", "8j", 0.1012, 0.2127, 1.0518]], "relaxed_in": "r²SCAN+rVV10", "starting_structure": "a calculated one from the Alexandria database"}, "values": {"sites": {"Ce": {"Vzz_1e21_V_per_m2": 14.8, "asymmetry": 0.87}, "Hg1": {"Vzz_1e21_V_per_m2": -67.2, "asymmetry": 0.08, "Vzz_axis": "towards a neighbouring Se", "isotope": "201Hg", "quadrupole_coupling_size_MHz": 629, "highest_NQR_line_MHz": 315}, "Hg2": {"Vzz_1e21_V_per_m2": -54.8, "asymmetry": 0.36, "Vzz_axis": "towards a neighbouring Se", "isotope": "201Hg", "quadrupole_coupling_size_MHz": 513, "highest_NQR_line_MHz": 262}, "Se": {"Vzz_1e21_V_per_m2": -19.2, "asymmetry": 0.22}, "F1": {"Vzz_1e21_V_per_m2": 3.18, "asymmetry": 0.7}, "F2": {"Vzz_1e21_V_per_m2": 3.54, "asymmetry": 0.06}}}, "ground_state": {"method": "r²SCAN+rVV10", "program": "dft", "energy_above_hull_meV_per_atom": 6, "magnetic_order": "none"}, "notes_on_the_results": {"notes": ["We haven't compared a gradient at Hg1 and Hg2 with measurement, so the known error doesn't cover it.", "Where the asymmetry is near 1, Vzz's sign and axis say little.", "The remaining notes are on the crystal's structure and ground state.", "The crystal's relaxation moved far from the starting structure.", "The crystal's strongest bonds, judged by their lengths, formed layers before its relaxation, and now form a three-dimensional network.", "The crystal lies 6 meV per atom above another structure of this formula, one from our own calculations in space group P321."]}, "run_times": {"this_property": ["r²SCAN+rVV10 single point with electric field gradients (12 atoms, 189 k-points): 68 s on 4 vCPUs (Intel Xeon)."]}}